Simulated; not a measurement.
{"formula": "Sr2BiCoO6", "space_group": "I4/m", "property": "infrared spectrum", "method": {"name": "r²SCAN+U (U = 2.3 eV on Co), from the harmonic vibrations at Γ and the Born charges, with those charges from Berry phases, and with the electronic permittivity in HSE06", "program": "dft", "known_error": "In our tests of r²SCAN on 200 measured infrared and Raman lines of 41 crystals, half of the frequencies were within 1.6% and nine in ten within 7%, soft ones worst, but no intensity was compared with a measurement; none of those tests was on a magnet."}, "notes": ["In our tests HSE06's electronic permittivity was 5% below the measured one in MnO, and 7 to 25% below PBEsol+U's in four oxides.", "By symmetry, the optical modes are 3Ag + 3Bg + 3Eg, seen in Raman spectra alone; 4Au + 5Eu, seen in infrared spectra alone; and Bu, seen in neither.", "Only a few kinds of bond are examined in naming a mode's motion, so it may also stretch others.", "An imaginary frequency means that in r²SCAN+U the crystal would distort along that vibration.", "The lines are at their harmonic, transverse frequencies, and a negative one is imaginary. Stability away from Γ wasn't calculated. Intensities are areas, averaged over directions and for a mole of the formula as it's written. A relative one has the largest as 100, and is null where symmetry forbids the line. Brackets give the direction of the field that is absorbed. Only the main shares of the kinetic energy are given.", "The values leave out spin–orbit coupling.", "The remaining notes are on the crystal's structure and ground state.", "In our tests on oxides, the gap in r²SCAN with a U missed measured ones by 0.5 eV on average, and was about as often too wide as too narrow.", "r²SCAN+U can choose the wrong magnetic order, or give one to a crystal that really has none."], "values": {"infrared_active_lines": 9, "strongest_line_cm-1": null, "as_calculated_for_the_unstable_structure": {"strongest_line_cm-1": 235, "its_intensity_km_per_mol": 2530, "total_intensity_km_per_mol": 9974, "highest_polar_longitudinal_frequency_cm-1": 710, "lines": [{"frequency_cm-1": -66, "symmetry": "Eg", "relative_intensity": null, "raman_active": true, "kinetic_energy": "O 86%"}, {"frequency_cm-1": 122, "symmetry": "Eu (⊥ c)", "relative_intensity": 25, "raman_active": false, "kinetic_energy": "Sr 64%, O 19%, Bi 15%"}, {"frequency_cm-1": 141, "symmetry": "Eg", "relative_intensity": null, "raman_active": true, "kinetic_energy": "Sr 86%"}, {"frequency_cm-1": 152, "symmetry": "Au (∥ c)", "relative_intensity": 0, "raman_active": false, "kinetic_energy": "Sr 62%, Bi 31%"}, {"frequency_cm-1": 152, "symmetry": "Bg", "relative_intensity": null, "raman_active": true, "kinetic_energy": "Sr 100%"}, {"frequency_cm-1": 211, "symmetry": "Eu (⊥ c)", "relative_intensity": 41, "raman_active": false, "kinetic_energy": "O 67%, Bi 20%"}, {"frequency_cm-1": 223, "symmetry": "Ag", "relative_intensity": null, "raman_active": true, "kinetic_energy": "O 100%"}, {"frequency_cm-1": 235, "symmetry": "Au (∥ c)", "relative_intensity": 100, "raman_active": false, "kinetic_energy": "O 82%"}, {"frequency_cm-1": 236, "symmetry": "Eu (⊥ c)", "relative_intensity": 17, "raman_active": false, "kinetic_energy": "Co 59%, O 31%"}, {"frequency_cm-1": 272, "symmetry": "Bu", "relative_intensity": null, "raman_active": false, "kinetic_energy": "O 100%"}, {"frequency_cm-1": 285, "symmetry": "Eu (⊥ c)", "relative_intensity": 52, "raman_active": false, "kinetic_energy": "O 69%, Co 17%"}, {"frequency_cm-1": 300, "symmetry": "Au (∥ c)", "relative_intensity": 7, "raman_active": false, "kinetic_energy": "Co 80%, Bi 17%"}, {"frequency_cm-1": 357, "symmetry": "Eg", "relative_intensity": null, "raman_active": true, "kinetic_energy": "O 100%"}, {"frequency_cm-1": 372, "symmetry": "Bg", "relative_intensity": null, "raman_active": true, "kinetic_energy": "O 100%"}, {"frequency_cm-1": 456, "symmetry": "Ag", "relative_intensity": null, "raman_active": true, "kinetic_energy": "O 100%", "motion": "stretches Co–O"}, {"frequency_cm-1": 490, "symmetry": "Bg", "relative_intensity": null, "raman_active": true, "kinetic_energy": "O 100%", "motion": "stretches Co–O"}, {"frequency_cm-1": 547, "symmetry": "Au (∥ c)", "relative_intensity": 79, "raman_active": false, "kinetic_energy": "O 96%", "motion": "stretches Co–O"}, {"frequency_cm-1": 553, "symmetry": "Eu (⊥ c)", "relative_intensity": 74, "raman_active": false, "kinetic_energy": "O 96%", "motion": "stretches Co–O"}, {"frequency_cm-1": 657, "symmetry": "Ag", "relative_intensity": null, "raman_active": true, "kinetic_energy": "O 100%", "motion": "stretches Co–O"}]}}, "structure": {"cell": {"a": 5.724, "c": 8.042}, "sites": [["Sr", "4d", 0, 0.5, 0.25], ["Bi", "2a", 0, 0, 0], ["Co", "2b", 0, 0, 0.5], ["O", "4e", 0, 0, 0.2642], ["O", "8h", 0.2008, 0.3026, 0]], "relaxed_in": "r²SCAN+U (U = 2.3 eV on Co)", "starting_structure": "a calculated one from the Alexandria database"}, "ground_state": {"method": "r²SCAN+U", "program": "dft", "energy_above_hull_meV_per_atom": 36, "magnetic_order": "antiferromagnetic"}, "notes_on_the_results": {"notes": ["No line or strength counts as a value, since the structure is unstable.", "The Born charges, as means over directions and each element's atoms, are 2.51 for Sr, 5.56 for Bi, 4.45 for Co and −2.50 for O. A line's dipole needn't follow from the mean Born charges, since their principal values run from −4.86 to −1.70 for O."]}, "run_times": {"this_property": ["r²SCAN+U finite-difference Γ-point phonons with their ground state (20 atoms, 96 k-points, spin-polarised): 3.7 min on 16 vCPUs (AMD EPYC).", "r²SCAN+U single point with Berry-phase polarisation, 14 runs (20 atoms, 245 k-points, spin-polarised): 8 to 84 s each on 16 vCPUs, summing to 8.3 min.", "HSE06 single point (20 atoms, 36 k-points, spin-polarised): 3.2 min on 16 vCPUs (Intel Xeon).", "HSE06 DFPT permittivity and Born charges with their ground state (20 atoms, 36 k-points, further k-points of its own for the field's response, spin-polarised): 5.0 min on 32 vCPUs (AMD EPYC).", "Together these used 6.7 vCPU-hours."]}}